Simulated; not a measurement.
{"formula": "MgCdS2", "space_group": "P-4m2", "property": "lattice thermal conductivity", "of": {"temperature_K": 300}, "method": {"name": "the phonons' Boltzmann equation with three-phonon, four-phonon and isotope scattering, and wave-like tunnelling between branches, on forces from r²SCAN", "program": "The DFT code, phono3py 4.13 and FourPhonon 1.3, with our own scripts for the force constants", "known_error": "In our test of r²SCAN near 300 K on 44 crystals that are bonded in three dimensions, it lay typically 13% above single crystals' measured values and 50% above polycrystals', and one in ten was off by a factor of 2."}, "notes": ["Mg and Cd are ordered here on sites with like surroundings, over which a real sample may mix them at random. The conductivity is the ordered model's. Scattering by disorder is left out, so the disordered alloy's may be several times lower, above all where it mixes unlike masses.", "The conductivity is a mean over directions, for the perfect lattice as it is at 0 K, whether or not that survives to this temperature.", "The force constants were fitted to the forces in 140 randomly displaced supercells, with Born charges found by perturbation theory with r²SCAN.", "The strongest bonds set the cubic forces' share, which says little of a loosely held atom.", "The carriers' medians are weighted by the heat that each mode carries, and that of the free path needn't be the product of the other two. These medians follow whichever modes still carry the heat, so more scattering can raise them.", "Branches are counted from the lowest at each wavevector.", "The phonons' mesh has 1,445 wavevectors, and a listed mode's share of the heat is that of all its equivalent wavevectors together. The modes nearest Γ also stand for the longer waves that the mesh misses, so their shares, and those of the lowest frequencies, depend on the mesh. The four-phonon rates are sampled at random, so the lifetime and share of a mode that is scattered mostly that way can be far off.", "Tunnelling between branches is in the conductivity, and is left out of the shares of the heat and of the medians.", "The grains' walls are taken to scatter every phonon. The values by axis within one grain include tunnelling.", "An element's sites are numbered in the order in which the structure lists them.", "Wavevectors q are in the reciprocal axes of the conventional cell.", "The remaining notes are on the crystal's structure and ground state.", "The gap in r²SCAN is typically 20 to 30% too narrow, by our tests."], "structure": {"cell": {"a": 4.084, "c": 11.513}, "sites": [["Mg", "2g", 0, 0.5, 0.1194], ["Cd", "2g", 0, 0.5, 0.6309], ["S", "1a", 0, 0, 0], ["S", "1d", 0, 0, 0.5], ["S", "2f", 0.5, 0.5, 0.2376]], "relaxed_in": "r²SCAN", "starting_structure": "a calculated one from the Alexandria database"}, "values": {"conductivity_W_per_m_K": 9.1, "conductivity_by_axis_W_per_m_K": {"a": 10, "b": 10, "c": 6.5}, "isotopically_pure_conductivity_W_per_m_K": 9.4, "conductivity_in_100_nm_grains_W_per_m_K": 4.5, "conductivity_by_axis_within_one_100_nm_grain_W_per_m_K": {"a": 5.8, "b": 5.8, "c": 2.0}, "frequency_below_which_heat_is_carried_in_100_nm_grains_cm-1": {"50%": 72, "90%": 172}, "percent_of_heat_by_the_lowest_three_branches_in_100_nm_grains": 42, "lattice_thermal_diffusivity_mm2_per_s": 5.8, "isochoric_heat_capacity_MJ_per_m3_K": 1.56, "heat_carriers": {"median_free_path_nm": 120, "median_speed_km_per_s": 2.3, "median_lifetime_ps": 58, "percent_of_heat_capacity_that_carries_half_the_heat": 0.89}, "frequency_below_which_heat_is_carried_cm-1": {"50%": 37, "90%": 134}, "percent_of_heat_by_frequency_cm-1": {"0 to 20": 17, "20 to 40": 38, "40 to 60": 16, "60 to 80": 4, "80 to 100": 6, "100 to 120": 6, "120 to 140": 5, "140 to 160": 3, "160 to 180": 1, "over 180": 5}, "percent_of_heat_by_branch": {"1": 22, "2": 26, "3": 20, "4": 4, "5": 3, "6": 7, "7 to 24": 19}, "modes_that_carry_the_most_heat": [{"branch": 3, "at": "q = (1/17, 0, 0)", "equivalent_wavevectors": 4, "frequency_cm-1": 24, "speed_km_per_s": 4.8, "lifetime_ps": 260, "percent_of_heat": 6.4}, {"branch": 3, "at": "q = (1/17, 0, 1/5)", "equivalent_wavevectors": 8, "frequency_cm-1": 38, "speed_km_per_s": 4.3, "lifetime_ps": 70, "percent_of_heat": 2.9}, {"branch": 2, "at": "q = (1/17, 0, 0)", "equivalent_wavevectors": 4, "frequency_cm-1": 14, "speed_km_per_s": 3.0, "lifetime_ps": 280, "percent_of_heat": 2.7}, {"branch": 3, "at": "q = (0, 0, 1/5)", "equivalent_wavevectors": 2, "frequency_cm-1": 26, "speed_km_per_s": 4.4, "lifetime_ps": 190, "percent_of_heat": 2.6}, {"branch": 2, "at": "q = (1/17, 1/17, 0)", "equivalent_wavevectors": 4, "frequency_cm-1": 18, "speed_km_per_s": 2.5, "lifetime_ps": 410, "percent_of_heat": 2.5}, {"branch": 2, "at": "q = (1/17, 0, 1/5)", "equivalent_wavevectors": 8, "frequency_cm-1": 17, "speed_km_per_s": 2.3, "lifetime_ps": 190, "percent_of_heat": 2.3}, {"branch": 1, "at": "q = (1/17, 0, 1/5)", "equivalent_wavevectors": 8, "frequency_cm-1": 17, "speed_km_per_s": 2.5, "lifetime_ps": 160, "percent_of_heat": 2.2}, {"branch": 2, "at": "q = (2/17, 1/17, 1/5)", "equivalent_wavevectors": 16, "frequency_cm-1": 30, "speed_km_per_s": 2.9, "lifetime_ps": 78, "percent_of_heat": 2.1}], "heat_capacity_weighted_anharmonic_linewidth_percent_of_frequency": 1.0, "cubic_forces_at_classical_thermal_displacements_percent_of_harmonic": 22, "four_phonon_percent_of_heat_carrying_phonons_scattering": 15, "tunnelling_percent_of_conductivity": 1}, "ground_state": {"method": "r²SCAN", "program": "dft", "energy_above_hull_meV_per_atom": 19, "magnetic_order": "none"}, "notes_on_the_results": {"notes": ["The conductivity would be 20% higher without four-phonon scattering, and 2% lower in the relaxation-time approximation.", "Our own correction for the longest sound waves, which phono3py's mesh samples poorly, gives 12% of the conductivity.", "By the fitted force constants, the lowest optical mode at Γ is 50 cm⁻¹, moving the atoms mostly perpendicular to c, with 85% of its kinetic energy on Cd and 14% on S; and the lowest mode of the waves that double the cell, at Z, is 33 cm⁻¹, moving the atoms mostly perpendicular to c, with 78% of its kinetic energy on Cd and 20% on S (10% on S3). Under 40 cm⁻¹ the fit can be off by tens of cm⁻¹, and can hide a weak instability. A mode can be low because its atoms are heavy, so these shares needn't show which atom is held most loosely.", "A separate calculation of its harmonic spectrum, by frozen waves, found no imaginary mode at its own wavevectors."]}, "run_times": {"this_property": ["Drawing of randomly displaced supercells: 1 s on 4 vCPUs (AMD EPYC).", "r²SCAN single point, 88 runs: from 6 s (32 atoms, 12 k-points) to 19 s (40 atoms, 18 k-points) on 16 vCPUs (AMD EPYC), summing to 16 min.", "r²SCAN single point, 56 runs: from 14 s (24 atoms, 12 k-points) to 24 s (32 atoms, 2×2×2 k-mesh) on 4 vCPUs (AMD EPYC), summing to 18 min.", "r²SCAN DFPT permittivity and Born charges with their ground state (8 atoms, 100 k-points, further k-points of its own for the field's response): 14 s on 16 vCPUs (AMD EPYC).", "phono3py and FourPhonon, phonon Boltzmann transport with three-phonon scattering and randomly sampled four-phonon processes, after a fit of force constants to given forces (8 atoms, 1,445 three-phonon q-points): 4.1 min on 16 vCPUs (AMD EPYC).", "Together these used 6.5 vCPU-hours."]}}